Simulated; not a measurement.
{"formula": "BaZn3(BO3)2F2", "space_group": "P-3", "property": "phonon spectrum", "method": {"name": "harmonic phonons by finite displacements in r²SCAN", "program": "The DFT code for the forces and phonopy 4.13 for the interpolation, with our own scripts for the force constants and sums", "known_error": "In our tests of r²SCAN on insulators without moments, the highest optical frequency at Γ, without any longitudinal shift, was typically 1.3% from the measured one (91 crystals) and the entropy at 298 K 1.2% (62), with nine in ten within about 6 and 4%, but one soft polar mode was 30% too low."}, "notes": ["The force constants are from frozen waves at 4 distinct wavevectors, on a superlattice that is at least 9 Å across.", "The LO–TO splitting is from Born charges and ε∞ found by perturbation theory with r²SCAN.", "The optical frequencies at Γ are without the shift of the longitudinal modes.", "On a superlattice under 10 Å across the displacements may be off by 5% or more, since it has few of the long waves on which they rest.", "The sums over the modes are given whether or not the crystal survives to each temperature, and leave out anharmonicity and thermal expansion.", "An instability between the calculated wavevectors could be missed, as could a weak one to a uniform strain.", "The Debye temperature is that of a Debye spectrum with the same mean frequency, and can lie far from the usual one, which rests on the sound waves.", "The dispersion's lines are in the reciprocal axes of the conventional cell, and run from Γ up to the wave that doubles the primitive cell. A point with * is interpolated, which is least sure for the lowest branches, and can make a real mode imaginary. At ζ = 0 the longitudinal modes have their shift for that direction. On a superlattice under 10 Å across, a low mode with * can be off by half or more, as one was in our test of HfVGe.", "The remaining notes are on the crystal's structure and ground state.", "The gap in r²SCAN is typically 20 to 30% too narrow, by our tests."], "values": {"has_imaginary_modes": false, "highest_frequency_cm-1": 1355, "optical_frequencies_at_gamma_cm-1": [82, 82, 98, 102, 102, 125, 133, 133, 163, 174, 174, 202, 202, 232, 232, 236, 259, 259, 278, 339, 339, 341, 341, 375, 376, 462, 479, 677, 677, 681, 681, 708, 722, 943, 944, 1245, 1245, 1248, 1248], "highest_longitudinal_frequency_at_gamma_cm-1": 1355, "frequencies_at_zone_boundary_cm-1": {"A": [51, 51, 53, 53, 76, 92, 108, 108, 135, 135, 138, 163, 172, 172, 209, 209, 231, 231, 256, 256, 276, 294, 339, 339, 342, 342, 379, 426, 460, 480, 677, 677, 681, 681, 723, 740, 943, 944, 1244, 1244, 1249, 1249], "M": [69, 74, 80, 93, 110, 115, 128, 134, 147, 149, 152, 162, 167, 183, 184, 210, 215, 230, 250, 262, 270, 305, 342, 359, 383, 384, 393, 400, 442, 448, 654, 656, 676, 678, 709, 712, 943, 945, 1259, 1272, 1299, 1342], "L": [74, 74, 79, 102, 110, 121, 125, 138, 139, 143, 149, 151, 162, 183, 183, 213, 215, 240, 246, 262, 279, 300, 342, 363, 382, 383, 398, 400, 442, 448, 655, 656, 676, 677, 712, 712, 943, 945, 1258, 1276, 1301, 1331]}, "dispersion_cm-1": {"(ζ, 0, 0)": {"ζ = 0": [0, 0, 0, 82, 85, 98, 102, 102, 125, 133, 150, 163, 174, 196, 202, 202, 232, 236, 243, 259, 259, 278, 339, 339, 341, 375, 376, 411, 461, 479, 677, 677, 681, 690, 708, 722, 943, 944, 1245, 1245, 1248, 1355], "ζ = 1/4*": [47, 60, 78, 90, 95, 110, 118, 134, 140, 151, 157, 170, 172, 177, 190, 208, 218, 228, 239, 259, 268, 293, 336, 354, 357, 371, 389, 396, 451, 475, 664, 671, 678, 682, 707, 717, 942, 945, 1250, 1260, 1275, 1350], "ζ = 1/2": [69, 74, 80, 93, 110, 115, 128, 134, 147, 149, 152, 162, 167, 183, 184, 210, 215, 230, 250, 262, 270, 305, 342, 359, 383, 384, 393, 400, 442, 448, 654, 656, 676, 678, 709, 712, 943, 945, 1259, 1272, 1299, 1342]}, "(ζ, ζ, 0)": {"ζ = 0": [0, 0, 0, 82, 85, 98, 102, 102, 125, 133, 150, 163, 174, 196, 202, 202, 232, 236, 243, 259, 259, 278, 339, 339, 341, 375, 376, 411, 461, 479, 677, 677, 681, 690, 708, 722, 943, 944, 1245, 1245, 1248, 1355], "ζ = 1/3*": [74, 80, 80, 103, 103, 114, 129, 129, 131, 151, 153, 166, 166, 184, 184, 229, 229, 231, 245, 256, 256, 313, 343, 343, 384, 384, 391, 423, 440, 440, 657, 665, 667, 667, 710, 710, 945, 945, 1268, 1291, 1291, 1330], "ζ = 1/2": [69, 74, 80, 93, 110, 115, 128, 134, 147, 149, 152, 162, 167, 183, 184, 210, 215, 230, 250, 262, 270, 305, 342, 359, 383, 384, 393, 400, 442, 448, 654, 656, 676, 678, 709, 712, 943, 945, 1259, 1272, 1299, 1342]}, "(0, 0, ζ)": {"ζ = 0": [0, 0, 0, 82, 82, 102, 102, 125, 130, 133, 133, 167, 174, 174, 202, 202, 232, 232, 259, 259, 278, 291, 339, 339, 341, 341, 375, 427, 462, 479, 677, 677, 681, 681, 722, 740, 943, 944, 1245, 1245, 1248, 1248], "ζ = 1/4*": [27, 27, 44, 72, 72, 105, 105, 112, 134, 134, 136, 165, 173, 173, 205, 205, 232, 232, 257, 257, 277, 293, 339, 339, 341, 341, 377, 426, 461, 479, 677, 677, 681, 681, 723, 740, 943, 944, 1244, 1244, 1248, 1248], "ζ = 1/2": [51, 51, 53, 53, 76, 92, 108, 108, 135, 135, 138, 163, 172, 172, 209, 209, 231, 231, 256, 256, 276, 294, 339, 339, 342, 342, 379, 426, 460, 480, 677, 677, 681, 681, 723, 740, 943, 944, 1244, 1244, 1249, 1249]}}, "density_of_states": {"bin_width_cm-1": 100, "percent_of_modes": [10, 26, 15, 13, 7, 0, 10, 5, 0, 5, 0, 0, 7, 2]}, "mean_frequency_cm-1": 427, "mean_frequency_by_element_cm-1": {"Ba": 87, "Zn": 188, "B": 898, "O": 507, "F": 241}, "debye_temperature_of_the_mean_frequency_K": 818, "widest_gap_cm-1": 298, "branch_groups": [{"branches": 22, "range_cm-1": [0, 314], "kinetic_energy_percent": {"Zn": 35, "O": 29, "F": 20, "Ba": 14}}, {"branches": 6, "range_cm-1": [332, 427], "kinetic_energy_percent": {"O": 46, "F": 27, "Zn": 16, "B": 10}}, {"branches": 2, "range_cm-1": [438, 480], "kinetic_energy_percent": {"O": 80, "Zn": 12}}, {"branches": 4, "range_cm-1": [654, 690], "kinetic_energy_percent": {"O": 92}}, {"branches": 2, "range_cm-1": [707, 740], "kinetic_energy_percent": {"B": 74, "O": 25}}, {"branches": 2, "range_cm-1": [942, 946], "kinetic_energy_percent": {"O": 99}}, {"branches": 4, "range_cm-1": [1244, 1355], "kinetic_energy_percent": {"B": 74, "O": 26}}], "zero_point_energy_meV_per_atom": 79.3, "vibrational_free_energy_meV_per_atom": {"50 K": 79, "100 K": 77, "200 K": 67, "298 K": 49, "600 K": -40, "1000 K": -210}, "vibrational_entropy_J_per_K_mol_atoms": {"50 K": 1.7, "100 K": 6.0, "200 K": 14.2, "298 K": 20.7, "600 K": 34.8, "1000 K": 46.5}, "isochoric_heat_capacity_J_per_K_mol_atoms": {"50 K": 3.7, "100 K": 8.9, "200 K": 14.7, "298 K": 17.8, "600 K": 22.1, "1000 K": 23.7}, "isochoric_specific_heat_at_298_K_J_per_g_K": 0.511, "mean_on_site_force_constant_N_per_m": {"Ba": 74, "Zn": 184, "B": 621, "O": 336, "F": 78}, "rms_displacement_along_one_axis_at_298_K_Å": {"Ba": 0.097, "Zn": 0.084, "B": 0.078, "O": 0.091, "F": 0.117}, "rms_displacement_along_one_axis_at_0_K_Å": {"Ba": 0.04, "Zn": 0.042, "B": 0.053, "O": 0.057, "F": 0.068}, "rms_displacement_by_axis_at_298_K_Å": {"Ba": {"c": 0.099, "perpendicular to c": 0.096}, "Zn": {"c": 0.097, "perpendicular to c": 0.077}, "B": {"c": 0.093, "perpendicular to c": 0.07}, "O": {"c": 0.117, "perpendicular to c": 0.074}, "F": {"c": 0.102, "perpendicular to c": 0.124}}}, "structure": {"cell": {"a": 4.89, "c": 7.695}, "sites": [["Ba", "1a", 0, 0, 0], ["Zn", "1b", 0, 0, 0.5], ["Zn", "2d", "1/3", "2/3", 0.289], ["B", "2d", "1/3", "2/3", 0.6718], ["O", "6g", 0.0721, 0.3683, 0.67], ["F", "2d", "1/3", "2/3", 0.0318]], "relaxed_in": "r²SCAN", "starting_structure": "a calculated one from the Open Quantum Materials Database"}, "ground_state": {"method": "r²SCAN", "program": "dft", "energy_above_hull_meV_per_atom": 12, "magnetic_order": "none"}, "notes_on_the_results": {"notes": ["The zone's boundary is listed only where a wave doubles the cell. The softest mode there has 68% of its kinetic energy on Ba, 12% on Zn and 11% on F, and moves the atoms mostly perpendicular to c. Ba moves furthest."]}, "run_times": {"this_property": ["r²SCAN single point, 17 runs (14 atoms, 72 k-points): 10 to 22 s each on 4 vCPUs (AMD EPYC), summing to 4.9 min.", "r²SCAN single point, 53 runs (28 atoms, 36 k-points): 8 to 14 s each on 16 vCPUs, summing to 8.8 min.", "r²SCAN DFPT permittivity and Born charges with their ground state (14 atoms, 75 k-points, further k-points of its own for the field's response): 9 s on 16 vCPUs (AMD EPYC).", "phonopy, phonon spectrum and thermal properties from given force constants (14 atoms): 7 s on 4 vCPUs (AMD EPYC).", "phonopy, phonon density of states from given force constants (14 atoms): 4 s on 4 vCPUs (AMD EPYC).", "phonopy, phonon dispersion from given force constants (14 atoms): 2 s on 4 vCPUs (AMD EPYC).", "Together these used 2.7 vCPU-hours."]}}